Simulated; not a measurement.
{"material": "NaNbO₃/CaHfO₃ on SrTiO₃(001)", "family": "junctions of perovskite oxides", "design": {"substrate": "SrTiO3", "face": "001", "first": "NaNbO3", "second": "CaHfO3"}, "junction": "NaNbO₃/CaHfO₃ on SrTiO₃(001)", "structure": "perovskite", "substrate": "SrTiO₃", "face": "(001)", "method": {"program": "dft", "version": "0.2.0 for most permittivities and relaxations of superlattices", "settings": "PAW at 520 eV. Each layer is relaxed in r²SCAN as a strained bulk crystal. Its band edges are those of a dielectric-dependent hybrid, which is PBE0 with its share of exact exchange set once to the inverse of the layer's electronic permittivity in r²SCAN. r²SCAN adds the shifts from a finer k-mesh and from spin–orbit coupling. The potentials at the atoms of an r²SCAN superlattice line up the two layers, whose middles are held while the interfaces relax, and the barriers are the mean of its two interfaces'."}, "check_against_measurements": {"summary": "The barrier for holes was compared with five measured junctions (Schafranek et al., 2011; Treske et al., 2015; Baniecki et al., 2017; Kim et al., 2019; Hoffmann et al., 2026), which are too few for a verdict. Two of the five are photoemission values that their authors think 0.3 and 0.4 eV too small, and two more junctions were left out since laboratories disagree. Its mean error was 0.58 eV in a value, more than the measured values' mean size of 0.34 eV, and 0.43 eV in a change between two junctions, which beats predicting no change (0.73 eV) only through one of the five. Two barriers calculated as 1.1 eV were measured as 0.16 and 0.30 eV, and one calculated as −0.54 eV as 0.15 eV. HSE06, which hadn't been chosen beforehand, did better on the same five, with 0.37 eV in a value and 0.16 eV in a change. The barrier for electrons did worse than predicting no change, with a mean error of 1.2 eV on six junctions, whose values were derived from valence offsets and gaps, or from tunnelling fits that their authors call underestimates (Kim et al., 2017 and 2019; Cho et al., 2021). Alloys and the gaps are unchecked.", "properties": {"barrier for holes": {"bar": "missed, with too few cases, an error in a change of 0.43 eV, against a bar of 0.35 and 0.73 for predicting no change, and an error in a value of 0.58 eV, against a bar of 0.17", "least_change_taken_as_resolved": "0.75 eV"}}, "failed": {"barrier for electrons": "an error in a change of 0.83 eV, against a bar of 0.13 and 0.27 for predicting no change"}}, "warnings": "An alloy is one small ordered cell, the interfaces are undoped, and the atoms don't vibrate. Whether a layer could be grown, or would relax its strain, separate or take another structure, is untested. Each bulk layer keeps a centre of inversion, so a ferroelectric is calculated unpolarised. The superlattice's free planes can polarise. In five junctions with a titanate, barring their moves in the plane changed the r²SCAN line-up by up to 0.05 eV. Relaxed in the DFT code's r²SCAN, eleven alloys' lattice constants lay from 0.1% below to 0.8% above the interpolated ones, so an alloy's strains can be out by that much. Two B cations in equal amounts are in rock-salt order, whose gap may be far from a random alloy's. The layers share an AO plane at one interface and a BO₂ plane at the other, and the barriers are the mean of the two. Those planes leave no charge even where the cations' valences differ, so any electron gas is left out.", "definitions": "The barrier for electrons is the second layer's conduction edge less the first's, and that for holes is the first's valence edge less the second's. Of the four methods, the last is the result, and the only one that the check against measurements speaks of. The substrate only sets the lattice in the plane. Strain is positive under tension, against a lattice that in an alloy is interpolated linearly between calculated ones.", "barriers_from_the_first_layer_into_the_second_eV": {"r²SCAN": {"electrons": 2.683, "holes": -0.2}, "HSE06": {"electrons": 2.859, "holes": -0.149}, "dielectric-dependent hybrid": {"electrons": 3.035, "holes": 0.229}, "that hybrid with spin–orbit coupling": {"electrons": 3.027, "holes": 0.204}}, "calculated_alignment": "straddling (type I)", "layers": [{"material": "NaNbO₃", "is_an_ordered_model_of_an_alloy": false, "strains_along_the_cell_vectors_in_the_plane_percent": [0.58, 0.58], "principal_strains_in_the_plane_percent": [0.58, 0.58], "strain_along_the_growth_percent": -0.08, "mean_bonds_A": {"Nb–O": 1.987}, "mean_B_O_B_angles_degrees": {"in the plane": 157.9, "across the plane": 157.0}, "electronic_permittivity_r2scan": 5.57, "share_of_exact_exchange": 0.179, "orbitals_of_the_edges_r2scan": {"valence": {"O 2p": 0.995}, "conduction": {"O 2p": 0.017, "Nb 4d": 0.983}}, "gap_eV": {"r²SCAN": 2.445, "HSE06": 3.356, "dielectric-dependent hybrid": 3.496, "that hybrid with spin–orbit coupling": 3.481}, "structure_before_relaxing_A": {"symbols": ["O", "O", "O", "O", "O", "O", "O", "O", "O", "O", "O", "O", "Nb", "Nb", "Nb", "Nb", "Na", "Na", "Na", "Na"], "cell": [[5.524, 0.0, 0.0], [0.0, 5.524, 0.0], [0.0, 0.0, 7.739973]], "positions": [[1.2429, 1.5191, -0.193496], [4.0049, 1.2429, 0.193496], [1.5191, 4.2811, -0.193496], [4.2811, 4.0049, 0.193496], [0.276205, 0.0, 1.934993], [2.485795, 2.762, 1.934993], [1.2429, 1.5191, 4.063482], [4.0049, 1.2429, 3.67649], [1.5191, 4.2811, 4.063482], [4.2811, 4.0049, 3.67649], [-0.276205, 0.0, 5.804979], [3.038205, 2.762, 5.804979], [0.0, 0.0, 0.0], [2.762, 2.762, 0.0], [0.0, 0.0, 3.869986], [2.762, 2.762, 3.869986], [2.762, 0.0, 1.934993], [0.0, 2.762, 1.934993], [2.762, 0.0, 5.804979], [0.0, 2.762, 5.804979]]}, "structure_after_relaxing_A": {"symbols": ["O", "O", "O", "O", "O", "O", "O", "O", "O", "O", "O", "O", "Nb", "Nb", "Nb", "Nb", "Na", "Na", "Na", "Na"], "cell": [[5.524, 0.0, 0.0], [0.0, 5.524, 0.0], [0.0, 0.0, 7.760897]], "positions": [[1.195829, 1.563881, 7.481684], [3.957829, 1.198119, 0.279214], [1.566171, 4.325881, 7.481684], [4.328171, 3.960119, 0.279214], [0.389009, 0.071284, 1.940224], [2.372991, 2.833284, 1.940224], [1.195829, 1.563881, 4.159662], [3.957829, 1.198119, 3.601235], [1.566171, 4.325881, 4.159662], [4.328171, 3.960119, 3.601235], [5.134991, -0.071284, 5.820673], [3.151009, 2.690716, 5.820673], [0.0, 0.0, 0.0], [2.762, 2.762, 0.0], [0.0, 0.0, 3.880449], [2.762, 2.762, 3.880449], [2.787286, -0.127807, 1.940224], [-0.025286, 2.634193, 1.940224], [2.736714, 0.127807, 5.820673], [0.025286, 2.889807, 5.820673]]}}, {"material": "CaHfO₃", "is_an_ordered_model_of_an_alloy": false, "strains_along_the_cell_vectors_in_the_plane_percent": [-2.07, -2.07], "principal_strains_in_the_plane_percent": [-2.07, -2.07], "strain_along_the_growth_percent": 1.29, "mean_bonds_A": {"Hf–O": 2.067}, "mean_B_O_B_angles_degrees": {"in the plane": 144.8, "across the plane": 147.7}, "electronic_permittivity_r2scan": 4.1, "share_of_exact_exchange": 0.244, "orbitals_of_the_edges_r2scan": {"valence": {"O 2p": 0.979, "Hf 5p": 0.008, "Hf 4f": 0.01}, "conduction": {"O 2p": 0.039, "Hf 5d": 0.961}}, "gap_eV": {"r²SCAN": 4.928, "HSE06": 6.066, "dielectric-dependent hybrid": 6.76, "that hybrid with spin–orbit coupling": 6.712}, "structure_before_relaxing_A": {"symbols": ["O", "O", "O", "O", "O", "O", "O", "O", "O", "O", "O", "O", "Hf", "Hf", "Hf", "Hf", "Ca", "Ca", "Ca", "Ca"], "cell": [[5.524, 0.0, 0.0], [0.0, 5.524, 0.0], [0.0, 0.0, 8.077948]], "positions": [[1.2429, 1.5191, -0.201963], [4.0049, 1.2429, 0.201963], [1.5191, 4.2811, -0.201963], [4.2811, 4.0049, 0.201963], [0.27618, 0.0, 2.019487], [2.48582, 2.762, 2.019487], [1.2429, 1.5191, 4.240937], [4.0049, 1.2429, 3.837011], [1.5191, 4.2811, 4.240937], [4.2811, 4.0049, 3.837011], [-0.27618, 0.0, 6.058461], [3.03818, 2.762, 6.058461], [0.0, 0.0, 0.0], [2.762, 2.762, 0.0], [0.0, 0.0, 4.038974], [2.762, 2.762, 4.038974], [2.762, 0.0, 2.019487], [0.0, 2.762, 2.019487], [2.762, 0.0, 6.058461], [0.0, 2.762, 6.058461]]}, "structure_after_relaxing_A": {"symbols": ["O", "O", "O", "O", "O", "O", "O", "O", "O", "O", "O", "O", "Hf", "Hf", "Hf", "Hf", "Ca", "Ca", "Ca", "Ca"], "cell": [[5.524, 0.0, 0.0], [0.0, 5.524, 0.0], [0.0, 0.0, 8.079605]], "positions": [[1.069618, 1.689162, 7.64146], [3.831618, 1.072838, 0.438145], [1.692382, 4.451162, 7.64146], [4.454382, 3.834838, 0.438145], [0.550445, 0.196081, 2.019901], [2.211555, 2.958081, 2.019901], [1.069618, 1.689162, 4.477948], [3.831618, 1.072838, 3.601658], [1.692382, 4.451162, 4.477948], [4.454382, 3.834838, 3.601658], [4.973555, -0.196081, 6.059704], [3.312445, 2.565919, 6.059704], [-0.0, -0.0, -0.0], [2.762, 2.762, -0.0], [0.0, -0.0, 4.039803], [2.762, 2.762, 4.039803], [2.818303, -0.25566, 2.019901], [-0.056303, 2.50634, 2.019901], [2.705697, 0.25566, 6.059704], [0.056303, 3.01766, 6.059704]]}}], "superlattice": {"thicknesses_A": {"CaHfO₃": 22.2, "NaNbO₃": 25.2}, "atoms_held": [1, 3, 6, 8, 11, 14, 17, 20, 23, 26, 29, 31, 34, 36, 39, 42, 45, 48, 51, 53, 56, 59, 63, 66, 70, 73, 76, 79, 82, 85, 89, 92, 95, 98, 102, 105, 108, 111, 115, 118], "structure_before_relaxing_A": {"symbols": ["O", "O", "O", "O", "O", "O", "O", "O", "O", "O", "O", "O", "O", "O", "O", "O", "O", "O", "O", "O", "O", "O", "O", "O", "O", "O", "O", "O", "O", "O", "O", "O", "O", "Hf", "Hf", "Hf", "Hf", "Hf", "Hf", "Hf", "Hf", "Hf", "Hf", "Hf", "Ca", "Ca", "Ca", "Ca", "Ca", "Ca", "Ca", "Ca", "Ca", "Ca", "Ca", "O", "O", "O", "O", "O", "O", "O", "O", "O", "O", "O", "O", "O", "O", "O", "O", "O", "O", "O", "O", "O", "O", "O", "O", "O", "O", "O", "O", "O", "O", "O", "O", "O", "O", "O", "O", "O", "O", "O", "Nb", "Nb", "Nb", "Nb", "Nb", "Nb", "Nb", "Nb", "Nb", "Nb", "Nb", "Nb", "Nb", "Na", "Na", "Na", "Na", "Na", "Na", "Na", "Na", "Na", "Na", "Na", "Na", "Na"], "cell": [[5.524, 0.0, 0.0], [0.0, 5.524, 0.0], [0.0, 0.0, 47.441829]], "positions": [[1.069618, 1.689162, 47.003684], [1.069618, 1.689162, 7.64146], [1.069618, 1.689162, 15.721065], [3.831618, 1.072838, 8.51775], [3.831618, 1.072838, 16.597355], [1.692382, 4.451162, 47.003684], [1.692382, 4.451162, 7.64146], [1.692382, 4.451162, 15.721065], [4.454382, 3.834838, 8.51775], [4.454382, 3.834838, 16.597355], [0.550445, 0.196081, 2.019901], [0.550445, 0.196081, 10.099506], [0.550445, 0.196081, 18.179111], [2.211555, 2.958081, 2.019901], [2.211555, 2.958081, 10.099506], [2.211555, 2.958081, 18.179111], [1.069618, 1.689162, 4.477948], [1.069618, 1.689162, 12.557553], [1.069618, 1.689162, 20.637158], [3.831618, 1.072838, 3.601658], [3.831618, 1.072838, 11.681263], [3.831618, 1.072838, 19.760868], [1.692382, 4.451162, 4.477948], [1.692382, 4.451162, 12.557553], [1.692382, 4.451162, 20.637158], [4.454382, 3.834838, 3.601658], [4.454382, 3.834838, 11.681263], [4.454382, 3.834838, 19.760868], [4.973555, 5.327919, 6.059704], [4.973555, 5.327919, 14.139309], [3.312445, 2.565919, 6.059704], [3.312445, 2.565919, 14.139309], [3.312445, 2.565919, 22.218914], [0.0, 0.0, -0.0], [0.0, 0.0, 8.079605], [0.0, 0.0, 16.15921], [2.762, 2.762, 8.079605], [2.762, 2.762, 16.15921], [0.0, 0.0, 4.039803], [0.0, 0.0, 12.119408], [0.0, 0.0, 20.199013], [2.762, 2.762, 4.039803], [2.762, 2.762, 12.119408], [2.762, 2.762, 20.199013], [2.818303, 5.26834, 2.019901], [2.818303, 5.26834, 10.099506], [2.818303, 5.26834, 18.179111], [5.467697, 2.50634, 2.019901], [5.467697, 2.50634, 10.099506], [5.467697, 2.50634, 18.179111], [2.705697, 0.25566, 6.059704], [2.705697, 0.25566, 14.139309], [0.056303, 3.01766, 6.059704], [0.056303, 3.01766, 14.139309], [0.056303, 3.01766, 22.218914], [1.195829, 1.563881, 23.879925], [1.195829, 1.563881, 31.640822], [1.195829, 1.563881, 39.401719], [3.957829, 1.198119, 24.438352], [3.957829, 1.198119, 32.199249], [3.957829, 1.198119, 39.960146], [3.957829, 1.198119, 0.279214], [1.566171, 4.325881, 23.879925], [1.566171, 4.325881, 31.640822], [1.566171, 4.325881, 39.401719], [4.328171, 3.960119, 24.438352], [4.328171, 3.960119, 32.199249], [4.328171, 3.960119, 39.960146], [4.328171, 3.960119, 0.279214], [0.389009, 0.071284, 26.099362], [0.389009, 0.071284, 33.860259], [0.389009, 0.071284, 41.621156], [2.372991, 2.833284, 26.099362], [2.372991, 2.833284, 33.860259], [2.372991, 2.833284, 41.621156], [1.195829, 1.563881, 28.3188], [1.195829, 1.563881, 36.079697], [1.195829, 1.563881, 43.840594], [3.957829, 1.198119, 27.760373], [3.957829, 1.198119, 35.52127], [3.957829, 1.198119, 43.282167], [1.566171, 4.325881, 28.3188], [1.566171, 4.325881, 36.079697], [1.566171, 4.325881, 43.840594], [4.328171, 3.960119, 27.760373], [4.328171, 3.960119, 35.52127], [4.328171, 3.960119, 43.282167], [5.134991, 5.452716, 22.218914], [5.134991, 5.452716, 29.979811], [5.134991, 5.452716, 37.740708], [5.134991, 5.452716, 45.501605], [3.151009, 2.690716, 29.979811], [3.151009, 2.690716, 37.740708], [3.151009, 2.690716, 45.501605], [0.0, 0.0, 24.159138], [0.0, 0.0, 31.920035], [0.0, 0.0, 39.680932], [2.762, 2.762, 24.159138], [2.762, 2.762, 31.920035], [2.762, 2.762, 39.680932], [2.762, 2.762, -0.0], [0.0, 0.0, 28.039587], [0.0, 0.0, 35.800484], [0.0, 0.0, 43.561381], [2.762, 2.762, 28.039587], [2.762, 2.762, 35.800484], [2.762, 2.762, 43.561381], [2.787286, 5.396193, 26.099362], [2.787286, 5.396193, 33.860259], [2.787286, 5.396193, 41.621156], [5.498714, 2.634193, 26.099362], [5.498714, 2.634193, 33.860259], [5.498714, 2.634193, 41.621156], [2.736714, 0.127807, 22.218914], [2.736714, 0.127807, 29.979811], [2.736714, 0.127807, 37.740708], [2.736714, 0.127807, 45.501605], [0.025286, 2.889807, 29.979811], [0.025286, 2.889807, 37.740708], [0.025286, 2.889807, 45.501605]]}, "structure_after_relaxing_A": {"symbols": ["O", "O", "O", "O", "O", "O", "O", "O", "O", "O", "O", "O", "O", "O", "O", "O", "O", "O", "O", "O", "O", "O", "O", "O", "O", "O", "O", "O", "O", "O", "O", "O", "O", "Hf", "Hf", "Hf", "Hf", "Hf", "Hf", "Hf", "Hf", "Hf", "Hf", "Hf", "Ca", "Ca", "Ca", "Ca", "Ca", "Ca", "Ca", "Ca", "Ca", "Ca", "Ca", "O", "O", "O", "O", "O", "O", "O", "O", "O", "O", "O", "O", "O", "O", "O", "O", "O", "O", "O", "O", "O", "O", "O", "O", "O", "O", "O", "O", "O", "O", "O", "O", "O", "O", "O", "O", "O", "O", "O", "Nb", "Nb", "Nb", "Nb", "Nb", "Nb", "Nb", "Nb", "Nb", "Nb", "Nb", "Nb", "Nb", "Na", "Na", "Na", "Na", "Na", "Na", "Na", "Na", "Na", "Na", "Na", "Na", "Na"], "cell": [[5.524, 0.0, 0.0], [0.0, 5.524, 0.0], [0.0, 0.0, 47.441829]], "positions": [[1.092156, 1.794858, 47.203748], [1.069618, 1.689162, 7.64146], [1.074022, 1.683517, 15.71267], [3.831618, 1.072838, 8.51775], [3.828966, 1.075593, 16.595327], [1.768184, 4.500391, 47.20828], [1.692382, 4.451162, 7.64146], [1.680968, 4.444432, 15.709873], [4.454382, 3.834838, 8.51775], [4.444193, 3.844575, 16.618774], [0.526479, 0.201772, 2.031119], [0.550445, 0.196081, 10.099506], [0.556857, 0.195928, 18.181328], [2.247526, 2.946271, 1.994495], [2.211555, 2.958081, 10.099506], [2.20331, 2.96456, 18.180873], [1.072072, 1.692507, 4.474755], [1.069618, 1.689162, 12.557553], [0.989043, 1.764882, 20.586913], [3.81462, 1.066733, 3.60245], [3.831618, 1.072838, 11.681263], [3.858073, 1.130186, 19.71366], [1.684634, 4.449302, 4.46616], [1.692382, 4.451162, 12.557553], [1.658372, 4.449065, 20.624811], [4.462211, 3.830191, 3.606311], [4.454382, 3.834838, 11.681263], [4.411295, 3.878956, 19.829467], [4.96966, 5.331409, 6.060838], [4.973555, 5.327919, 14.139309], [3.312584, 2.569346, 6.054836], [3.312445, 2.565919, 14.139309], [3.242292, 2.590561, 22.265647], [0.021049, 0.005862, 0.01925], [0.0, 0.0, 8.079605], [-0.001887, 0.005331, 16.159329], [2.762, 2.762, 8.079605], [2.757535, 2.764804, 16.160735], [-0.01086, 0.010795, 4.044806], [0.0, 0.0, 12.119408], [0.022339, 0.024101, 20.17885], [2.769906, 2.76865, 4.043943], [2.762, 2.762, 12.119408], [2.719901, 2.75373, 20.185657], [2.809604, 5.293752, 1.975789], [2.818303, 5.26834, 10.099506], [2.831841, 5.272416, 18.198571], [5.465004, 2.537434, 1.984803], [5.467697, 2.50634, 10.099506], [5.439196, 2.524888, 18.229273], [2.699166, 0.256909, 6.0526], [2.705697, 0.25566, 14.139309], [0.059916, 3.021631, 6.055929], [0.056303, 3.01766, 14.139309], [0.042772, 3.058392, 22.192349], [1.106319, 1.599159, 23.833573], [1.195829, 1.563881, 31.640822], [1.170824, 1.609926, 39.403785], [3.87513, 1.103927, 24.505524], [3.957829, 1.198119, 32.199249], [3.936858, 1.202279, 39.959774], [3.887061, 1.251664, 0.457727], [1.578806, 4.297923, 23.820839], [1.566171, 4.325881, 31.640822], [1.594732, 4.37019, 39.401322], [4.398309, 3.852552, 24.429527], [4.328171, 3.960119, 32.199249], [4.346189, 3.960483, 39.962306], [4.344777, 3.946415, 0.477108], [0.396972, 0.069024, 26.094071], [0.389009, 0.071284, 33.860259], [0.386664, 0.076437, 41.613825], [2.37658, 2.859213, 26.096534], [2.372991, 2.833284, 33.860259], [2.373253, 2.840648, 41.624593], [1.162502, 1.613923, 28.300834], [1.195829, 1.563881, 36.079697], [1.179161, 1.559145, 43.851614], [3.937014, 1.198028, 27.757636], [3.957829, 1.198119, 35.52127], [3.923455, 1.1452, 43.271766], [1.600438, 4.37544, 28.315114], [1.566171, 4.325881, 36.079697], [1.604673, 4.321721, 43.843342], [4.351257, 3.960375, 27.760522], [4.328171, 3.960119, 35.52127], [4.369245, 3.891651, 43.269463], [5.057796, 5.392664, 22.272613], [5.145036, 5.473459, 29.976125], [5.134991, 5.452716, 37.740708], [5.106665, 5.394814, 45.460199], [3.142094, 2.707505, 29.976352], [3.151009, 2.690716, 37.740708], [3.171689, 2.66012, 45.525128], [-0.073089, 0.125405, 24.151784], [0.0, 0.0, 31.920035], [0.020075, -0.116065, 39.694169], [2.791183, 2.864581, 24.140388], [2.762, 2.762, 31.920035], [2.740843, 2.649518, 39.677363], [2.722739, 2.784041, -0.005824], [0.026747, -0.12707, 28.031693], [0.0, 0.0, 35.800484], [-0.030291, 0.120514, 43.582013], [2.737784, 2.635303, 28.030996], [2.762, 2.762, 35.800484], [2.789745, 2.881659, 43.550028], [2.760447, 5.350946, 26.177215], [2.787286, 5.396193, 33.860259], [2.770902, 5.386644, 41.582871], [5.516197, 2.607451, 26.15911], [5.498714, 2.634193, 33.860259], [5.509243, 2.61294, 41.581753], [2.706061, 0.207307, 22.21699], [2.766407, 0.06526, 30.013883], [2.736714, 0.127807, 37.740708], [2.747994, 0.200271, 45.424637], [-0.001031, 2.826357, 30.009693], [0.025286, 2.889807, 37.740708], [0.020162, 2.963459, 45.415705]]}}, "run_times": ["r²SCAN relaxation of a strained layer in the DFT code, 4 runs (20 atoms): 33 to 98 s each on 16 vCPUs (AMD EPYC, Intel Xeon).", "r²SCAN bands and permittivity of a strained layer in the DFT code, 2 runs (20 atoms): 47 to 65 s each on 16 vCPUs (AMD EPYC).", "r²SCAN, HSE06, dielectric-dependent hybrid and spin–orbit levels of a strained layer in the DFT code, 2 runs (20 atoms): 86 to 189 s each on 16 vCPUs (AMD EPYC).", "r²SCAN relaxation of the superlattice (120 atoms): 483 s on 16 vCPUs (Intel Xeon)."]}